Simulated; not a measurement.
{"formula": "Sr2Au3Zn4In", "space_group": "P-4m2", "property": "Bader charges", "method": {"name": "r²SCAN, with Bader's analysis of the density", "program": "our DFT code", "known_error": "In our tests on over 100 crystals, our DFT code's and VASP's mean charges of an element differed by 0.01 e in the median, and by about 0.3 e at most, in perchlorates, where our DFT code's match a calculation with all the electrons."}, "notes": ["Sites are numbered by element in the order of the structure's list, and are given only where an element's atoms differ by 0.05 e or more.", "A Bader charge is not an oxidation state: in a salt it's usually smaller, and in an alloy it also counts how the atoms share the space.", "Our own script averages the atoms' charges, and gives any maximum of the density on a bond between two like atoms of a non-metal or metalloid to those atoms.", "Electrons between the atoms, as in an electride, count as an atom's unless the density has a maximum there.", "The values leave out spin–orbit coupling."], "structure": {"cell": {"a": 4.391, "c": 11.221}, "sites": [["Sr", "2g", 0, 0.5, 0.2556], ["Au", "1a", 0, 0, 0], ["Au", "2g", 0, 0.5, 0.6293], ["Zn", "1c", 0.5, 0.5, 0.5], ["Zn", "1d", 0, 0, 0.5], ["Zn", "2g", 0, 0.5, 0.8593], ["In", "1b", 0.5, 0.5, 0]], "relaxed_in": "r²SCAN", "starting_structure": "a calculated one from the Alexandria database"}, "values": {"mean_charges_e": {"Sr": 1.43, "Au": -1.12, "Zn": 0.12, "In": 0.01}, "charges_of_unlike_sites_e": {"Au1": -0.99, "Au2": -1.19, "Zn1": 0.27, "Zn2": 0.26, "Zn3": -0.02}, "mean_basin_volumes_Å3": {"Sr": 19.3, "Au": 28.6, "Zn": 17.1, "In": 23.7}}, "ground_state": {"method": "r²SCAN", "program": "our DFT code", "energy_above_hull_meV_per_atom": 16, "magnetic_order": "none"}, "run_times": {"this_property": ["Our DFT code, r²SCAN single point with Bader charges (10 atoms, 384 k-points): 37 s on 4 vCPUs (AMD EPYC)."]}}